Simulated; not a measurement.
{"formula": "Na2AgMgF6", "space_group": "P2_1/c", "property": "Bader charges", "method": {"name": "r²SCAN, with Bader's analysis of the density", "program": "our DFT code", "known_error": "In our tests on over 100 crystals, our DFT code's and VASP's mean charges of an element differed by 0.01 e in the median, and by about 0.3 e at most, in perchlorates, where our DFT code's match a calculation with all the electrons."}, "notes": ["Sites are numbered by element in the order of the structure's list, and are given only where an element's atoms differ by 0.05 e or more.", "A Bader charge is not an oxidation state: in a salt it's usually smaller, and in an alloy it also counts how the atoms share the space.", "Our own script averages the atoms' charges, and gives any maximum of the density on a bond between two like atoms of a non-metal or metalloid to those atoms.", "The remaining notes are on the crystal's structure and ground state.", "r²SCAN can choose the wrong magnetic order, or give one to a crystal that really has none."], "caution": "The crystal's structure or ground state is in some doubt; see the notes after the results.", "values": {"mean_charges_e": {"Na": 0.91, "Ag": 1.26, "Mg": 1.79, "F": -0.81}, "charges_of_unlike_sites_e": {"F1": -0.78, "F2": -0.79, "F3": -0.87}, "mean_basin_volumes_Å3": {"Na": 8.2, "Ag": 15.4, "Mg": 4.5, "F": 14.8}}, "structure": {"cell": {"a": 5.32, "b": 5.599, "c": 9.914, "beta": 122.31}, "sites": [["Na", "4e", 0.2239, 0.0607, 0.7441], ["Ag", "2a", 0, 0, 0], ["Mg", "2d", 0.5, 0, 0.5], ["F", "4e", 0.1409, 0.1935, 0.4406], ["F", "4e", 0.2304, 0.7102, 0.4191], ["F", "4e", 0.4128, 0.0645, 0.2861]], "relaxed_in": "r²SCAN", "starting_structure": "a calculated one from the Alexandria database"}, "ground_state": {"method": "r²SCAN", "program": "our DFT code", "energy_above_hull_meV_per_atom": 30, "magnetic_order": "antiferromagnetic"}, "notes_on_the_results": {"notes": ["The remaining notes are on the crystal's structure and ground state.", "Without a U, the gap in r²SCAN of a compound with moments on an open d shell can be several times too narrow."]}, "run_times": {"this_property": ["Our DFT code, r²SCAN single point with Bader charges (40 atoms, 96 k-points, spin-polarised): 1.9 min on 16 vCPUs (Intel Xeon)."]}}